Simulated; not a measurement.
{"title": "F* + H* → HF(g), at two neighbouring top atoms (Ge–F and Ge–H) on otherwise H-covered Ge(111)", "sort": "recombinative desorption", "process": "epitaxy on Ge from the vapour, or its doping, pretreatment or contamination", "equation": "F* + H* → HF(g)", "surface": "H-covered Ge(111): unreconstructed. Each dangling bond bears H, except at the reacting site. The site is two neighbouring top atoms (Ge and Ge), of which the first bears F and the second H. In the equation, * marks a group on the surface.", "series": [{"series": "recombinative desorption, as the reaction changes (crystal: Ge; face: (111); cover of the other sites: H; site: two neighbouring top atoms)", "what_changes": "the reaction", "here": "F* + H* → HF(g), at two neighbouring top atoms (Ge–F and Ge–H)"}, {"series": "recombinative desorption, as the crystal changes (reaction: F* + H* → HF(g); face: (111); cover of the other sites: H; site: two neighbouring top atoms)", "what_changes": "the crystal", "here": "Ge, at two neighbouring top atoms (Ge–F and Ge–H)"}, {"series": "recombinative desorption, as the face changes (reaction: F* + H* → HF(g); crystal: Ge; cover of the other sites: H)", "what_changes": "the face", "here": "(111), at two neighbouring top atoms (Ge–F and Ge–H)"}, {"series": "recombinative desorption, as the site's atoms change (reaction: F* + H* → HF(g); crystal: Ge; face: (111); cover of the other sites: H; site: two neighbouring top atoms)", "what_changes": "the site's atoms", "here": "at two neighbouring top atoms (Ge–F and Ge–H)"}], "method": {"slab": "The slab has 8 atomic layers, and was built at the bulk's r²SCAN+rVV10 lattice constants. Its lowest two layers are held, as is the underside's ending of H. The top's reconstruction and cover were chosen, and weren't tested against others. For this record DFT relaxed all but the 27 held atoms of the slab's 90 (Ge₇₂H₁₇F), in a periodic cell of 12.00 by 12.00 Å at 120° (1.25 nm²) that is 27.5 Å high.", "dft": "Plane-wave PAW DFT in our DFT code, with a cutoff of 570 eV (around which the plane waves fade out), a 2×2 mesh of k-points shifted from Γ by 0.5 and 0.5 of a step, Gaussian smearing of 0.02 eV and a dipole correction. Each gas is one molecule in a box, at the same cutoff. Structures were converged on r²SCAN+rVV10's own forces, to 0.03 eV/Å unless a doubt says otherwise, by our optimiser, in which a learned potential only chooses the next point. Each energy is then a single point with a search for lower electronic states, magnetic ones included. The values in HSE06-D3(BJ), rev-vdW-DF2 and RPBE are such single points on r²SCAN+rVV10's structures, and not those methods' own minima or saddles. RPBE has no dispersion term, so can put a state that dispersion binds, as it does a large adsorbed molecule, far too high. The values on a finer k-mesh are single points on the same structures. VASP 6.6.1 repeated r²SCAN+rVV10's single points, with its own PAW datasets and a cutoff of 600 eV.", "search": "Paths were searched with the potential PET-MAD (PET-MAD-S 1.6, learned from r²SCAN without spin), with D3(BJ) added. From 1 choice of reacting atoms it relaxed 95 poses with the bonds half made, tried to climb from 1 of them to saddles, and drove the bonds from 10 other starts, and found 11 paths, repeats included. One of the lowest paths was then tried in DFT. Each saddle has a negative curvature in DFT, and was followed down on both sides. A lower path, or another reaction altogether, may exist.", "zero_point_terms": "They are harmonic, from the vibrations of 9 atoms at and around the reacting bonds, with all the others held. Each is for r²SCAN+rVV10's own states, and needn't suit a method whose value is between others."}, "known_errors": ["This sort of step missed our check against measurements. Against 6 measured barriers to the desorption of H₂ from Si, Ge and diamond, and of HCl and HBr from Ge, with zero-point terms added and the lowest of our mechanisms for each, r²SCAN+rVV10 was off by 0.33 eV on average (15% of their mean size), and too high in 4. On the same structures the error was 0.34 eV (15%) in HSE06-D3(BJ), 0.43 eV (19%) in rev-vdW-DF2, 0.49 eV (21%) in RPBE. Of 8 differences over 0.3 eV between those cases, r²SCAN+rVV10 had the right sign in 8, and was off by 0.63 eV (39%) on average. Most of the references rest on desorption peaks with an assumed prefactor, and are uncertain by about 15%. The largest misses, on diamond, are each for one mechanism. ", "In 94 random steps of this kind, a second search with two to four times the tries found a path more than 0.1 eV lower, or one with no barrier, in 6, where barriers averaged 1.0 eV. Six slower ones hadn't ended, and neither search can find a mechanism that wasn't among its routes.", "On our structures, mostly of non-metals, VASP's single points repeated 133 of r²SCAN+rVV10's barriers to 0.008 eV on average (1% of their mean size), and 159 reaction energies to 0.012 eV (1%). A finer k-mesh moved such values by under 0.01 eV on average (under 1%), and by 0.17 eV at most.", "Energies are electronic ones, extrapolated to no smearing, with no zero-point, thermal or entropy terms and no spin–orbit coupling. They hold for this slab and coverage, and the slab's size wasn't varied for this case."], "reacting_bonds": {"site_and_mechanism": "the two groups join and leave", "bonds_to_form": ["F89–H90"], "bonds_to_break": ["Ge1–H90"], "bonds_free_to_break_or_stay": ["Ge5–F89"]}, "outcome": "One saddle was found on the path. The path's largest rise is from the surface before the step to the products apart.", "values": [{"quantity": "barrier", "definition": "The energy of the saddle less that of the surface before the step.", "eV": {"r²SCAN+rVV10": 1.88, "HSE06-D3(BJ)": 1.96, "rev-vdW-DF2": 1.57, "RPBE": 1.66, "r²SCAN+rVV10 on a finer k-mesh": 1.89, "r²SCAN+rVV10 in VASP": 1.86}, "agreement": "The slab's 3 methods with dispersion span 0.39 eV, or 21% of r²SCAN+rVV10's value.", "zero_point_term_to_add_eV": {"r²SCAN+rVV10": -0.09}}, {"quantity": "reverse barrier", "definition": "The energy of the saddle less that of the path's end.", "eV": {"r²SCAN+rVV10": 0.22, "HSE06-D3(BJ)": 0.4, "rev-vdW-DF2": 0.27, "RPBE": 0.36, "r²SCAN+rVV10 on a finer k-mesh": 0.22, "r²SCAN+rVV10 in VASP": 0.22}, "agreement": "The slab's 3 methods with dispersion span 0.18 eV, or 82% of r²SCAN+rVV10's value.", "zero_point_term_to_add_eV": {"r²SCAN+rVV10": -0.12}}, {"quantity": "largest rise", "definition": "Each method's own largest rise from one state to a later one, between the reactants and the products, among the states that it calculated. In r²SCAN+rVV10 it's from the surface before the step to the products apart.", "eV": {"r²SCAN+rVV10": 2.07, "HSE06-D3(BJ)": 1.96, "rev-vdW-DF2": 1.6, "RPBE": 1.66, "r²SCAN+rVV10 on a finer k-mesh": 2.07, "r²SCAN+rVV10 in VASP": 2.05}, "agreement": "The slab's 3 methods with dispersion span 0.47 eV, or 23% of r²SCAN+rVV10's value.", "zero_point_term_to_add_eV": {"r²SCAN+rVV10": -0.01}}, {"quantity": "reaction energy", "definition": "The energy of the products apart less that of the surface before the step. It's negative where the step releases energy. The surface after is the lowest of 3 relaxed forms.", "eV": {"r²SCAN+rVV10": 2.07, "HSE06-D3(BJ)": 1.93, "rev-vdW-DF2": 1.6, "RPBE": 1.41, "r²SCAN+rVV10 on a finer k-mesh": 2.07, "r²SCAN+rVV10 in VASP": 2.05}, "agreement": "The slab's 3 methods with dispersion agree on the sign, and span 0.47 eV, or 23% of r²SCAN+rVV10's value. RPBE, without dispersion, has the same sign as r²SCAN+rVV10.", "zero_point_term_to_add_eV": {"r²SCAN+rVV10": -0.01}}, {"quantity": "reaction energy before anything leaves", "definition": "The energy of the path's end less that of the surface before the step.", "eV": {"r²SCAN+rVV10": 1.67, "HSE06-D3(BJ)": 1.56, "rev-vdW-DF2": 1.3, "RPBE": 1.31, "r²SCAN+rVV10 on a finer k-mesh": 1.67, "r²SCAN+rVV10 in VASP": 1.64}, "agreement": "The slab's 3 methods with dispersion agree on the sign, and span 0.37 eV, or 22% of r²SCAN+rVV10's value. RPBE, without dispersion, has the same sign as r²SCAN+rVV10.", "zero_point_term_to_add_eV": {"r²SCAN+rVV10": 0.03}}, {"quantity": "desorption energy of what leaves", "definition": "The energy of the products apart less that of the path's end. It includes the surface's relaxation afterwards, and no barrier to it was searched for.", "eV": {"r²SCAN+rVV10": 0.4, "HSE06-D3(BJ)": 0.37, "rev-vdW-DF2": 0.3, "RPBE": 0.11, "r²SCAN+rVV10 on a finer k-mesh": 0.4, "r²SCAN+rVV10 in VASP": 0.41}, "agreement": "The slab's 3 methods with dispersion agree on the sign, and span 0.10 eV, or 25% of r²SCAN+rVV10's value. RPBE, without dispersion, has the same sign as r²SCAN+rVV10.", "zero_point_term_to_add_eV": {"r²SCAN+rVV10": -0.05}}], "rate_constants": {"about": "log₁₀ of rates in s⁻¹ over one saddle at one site, by harmonic transition-state theory. Each takes its method's energies, and r²SCAN+rVV10's quantum vibrations of the atoms that the zero-point terms cover, with those under 50 cm⁻¹ raised to that. The spread is that of the methods with dispersion. It isn't the whole error, since tunnelling, other paths, anharmonic motion and the other atoms' entropy are left out. None is given where a barrier is too low for the theory, or from a molecule that the method binds by under 3kT. They haven't been checked against measurements, and aren't rates of growth or etching.", "tables": [{"of": "From the surface before the step over the saddle. The products lie above this saddle, so the whole step can be far slower.", "rates": [{"celsius": 300, "log10_per_second": {"r²SCAN+rVV10": -2.9, "HSE06-D3(BJ)": -3.5, "rev-vdW-DF2": -0.1, "RPBE": -0.9}, "spread_in_decades": 3.4}, {"celsius": 400, "log10_per_second": {"r²SCAN+rVV10": -0.5, "HSE06-D3(BJ)": -1.1, "rev-vdW-DF2": 1.9, "RPBE": 1.2}, "spread_in_decades": 3.0}, {"celsius": 500, "log10_per_second": {"r²SCAN+rVV10": 1.3, "HSE06-D3(BJ)": 0.8, "rev-vdW-DF2": 3.3, "RPBE": 2.7}, "spread_in_decades": 2.5}]}, {"of": "Backwards from the path's end over the saddle. The molecule can desorb instead, so this doesn't rank gases by how readily they react.", "rates": [{"celsius": 300, "log10_per_second": {"r²SCAN+rVV10": 10.8, "HSE06-D3(BJ)": 9.2, "rev-vdW-DF2": 10.3, "RPBE": null}, "spread_in_decades": 1.6}, {"celsius": 400, "log10_per_second": {"r²SCAN+rVV10": 10.9, "HSE06-D3(BJ)": 9.5, "rev-vdW-DF2": 10.5, "RPBE": null}, "spread_in_decades": 1.4}, {"celsius": 500, "log10_per_second": {"r²SCAN+rVV10": 11.0, "HSE06-D3(BJ)": 9.8, "rev-vdW-DF2": 10.6, "RPBE": null}, "spread_in_decades": 1.2}]}]}, "states": {"about": "All of these are r²SCAN+rVV10's, unless a key names another method. An atom's number is its place in the cell, and a bonded neighbour is any atom within about 1.3 times the sum of the covalent radii, which at a saddle can be a mere contact. Energies count from the surface before the step, with any arriving gas far away. An imaginary wavenumber is from DFT's curvature along a direction that the optimiser's model gave, so its size is a lower limit. Stiff vibrations are the harmonic ones above 1300 cm⁻¹, of the atoms around the reacting bonds alone. Bader's charges are left out where their basins were doubtful, and on a slab with covalent bonds between like atoms, where their signs can mislead. Löwdin's are on another scale, and are too positive by the electrons that their orbitals miss, as their mean shows. A slab's gap and edges are those of the whole thin slab at its k-points, surface states and underside included, so they aren't the material's own. Those points omit Γ, so they can overstate even the slab's gap, and serve only to compare states. Where a molecule has no bound empty level, its LUMO is a state of its box. The dipole is the whole cell's, and is positive where its positive end is on top.", "in_order": [{"state": "the surface before the step", "is": "a minimum", "energy_eV": 0.0, "lengths_Å": {"F89–H90": 4.01, "Ge1–H90": 1.54, "Ge5–F89": 1.77}, "stiff_vibrations_per_cm": [2050], "bonded_neighbours_Å": {"Ge1": "H90 1.54, Ge14 2.44, Ge10 2.44, Ge13 2.44", "Ge5": "F89 1.77, Ge18 2.44, Ge14 2.44, Ge17 2.44", "F89": "Ge5 1.77", "H90": "Ge1 1.54"}, "loewdin_charges_e": {"Ge1": 0.1, "Ge5": 0.59, "F89": -0.49, "H90": -0.01, "mean of all atoms": 0.03}, "gap_eV": {"r²SCAN+rVV10": 1.31, "HSE06-D3(BJ)": 1.64}, "band_edges_from_the_vacuum_eV": {"r²SCAN+rVV10": {"highest_filled": -4.92, "lowest_empty": -3.61}, "HSE06-D3(BJ)": {"highest_filled": -5.09, "lowest_empty": -3.45}}, "dipole_e_Å": -0.2}, {"state": "the path's start", "is": "a minimum", "energy_eV": 0.0, "lengths_Å": {"F89–H90": 4.0, "Ge1–H90": 1.54, "Ge5–F89": 1.77}}, {"state": "the saddle", "is": "a saddle", "energy_eV": 1.88, "lengths_Å": {"F89–H90": 1.19, "Ge1–H90": 1.88, "Ge5–F89": 2.06}, "angles_deg": {"Ge1–H90–F89": 154, "Ge5–F89–H90": 109}, "imaginary_wavenumber_per_cm": 964, "bonded_neighbours_Å": {"Ge1": "H90 1.88, Ge14 2.46, Ge13 2.47, Ge10 2.51", "Ge5": "F89 2.06, Ge14 2.43, Ge17 2.44, Ge18 2.49", "F89": "H90 1.19, Ge5 2.06", "H90": "F89 1.19, Ge1 1.88"}, "loewdin_charges_e": {"Ge1": -0.14, "Ge5": 0.41, "F89": -0.41, "H90": 0.28, "mean of all atoms": 0.03}, "gap_eV": {"r²SCAN+rVV10": 1.17, "HSE06-D3(BJ)": 1.53}, "dipole_e_Å": -0.09}, {"state": "the path's end", "is": "a minimum", "energy_eV": 1.67, "lengths_Å": {"F89–H90": 0.95, "Ge1–H90": 2.43, "Ge5–F89": 2.63}, "stiff_vibrations_per_cm": [3417], "bonded_neighbours_Å": {"Ge1": "Ge13 2.49, Ge10 2.49, Ge14 2.50", "Ge5": "Ge17 2.42, Ge14 2.43, Ge18 2.43", "F89": "H90 0.95", "H90": "F89 0.95"}, "loewdin_charges_e": {"Ge1": -0.2, "Ge5": 0.3, "F89": -0.43, "H90": 0.46, "mean of all atoms": 0.03}, "gap_eV": {"r²SCAN+rVV10": 0.61, "HSE06-D3(BJ)": 0.96}, "dipole_e_Å": -0.13}, {"state": "the surface after the step", "is": "a minimum", "bonded_neighbours_Å": {"Ge1": "Ge13 2.49, Ge14 2.50, Ge10 2.50", "Ge5": "Ge14 2.41, Ge18 2.42, Ge17 2.42"}, "loewdin_charges_e": {"Ge1": -0.1, "Ge5": 0.2, "mean of all atoms": 0.03}, "gap_eV": {"r²SCAN+rVV10": 0.35, "HSE06-D3(BJ)": 0.67}, "band_edges_from_the_vacuum_eV": {"r²SCAN+rVV10": {"highest_filled": -4.75, "lowest_empty": -4.4}, "HSE06-D3(BJ)": {"highest_filled": -4.88, "lowest_empty": -4.22}}, "dipole_e_Å": -0.11}, {"state": "the leaving gas", "is": "a molecule of HF", "lengths_Å": {"F89–H90": 0.92}, "stiff_vibrations_per_cm": [4092], "bonded_neighbours_Å": {"F89": "H90 0.92", "H90": "F89 0.92"}, "loewdin_charges_e": {"F89": -0.46, "H90": 0.53, "mean of all atoms": 0.04}, "homo_lumo_gap_eV": {"r²SCAN+rVV10": 9.74, "HSE06-D3(BJ)": 10.74}}]}, "structures": {"about": "Positions in Å of the reacting groups and the atoms that hold them, with the vacuum along +z. The slab is periodic in its plane, so two bonded atoms may be printed a cell apart. The minima and saddles are r²SCAN+rVV10's.", "the path's start": "Ge1 0.01 2.30 18.11; Ge5 2.01 5.77 18.02; Ge10 0.01 0.00 17.32; Ge13 -1.99 3.46 17.32; Ge14 2.01 3.43 17.31; Ge17 -0.02 6.94 17.32; Ge18 4.03 6.94 17.32; F89 2.01 5.76 19.78; H90 0.01 2.30 19.65", "the saddle": "Ge1 0.08 2.45 18.40; Ge5 1.93 5.61 17.84; Ge10 0.04 0.13 17.47; Ge13 -1.91 3.44 17.33; Ge14 1.97 3.31 17.07; Ge17 -0.05 6.93 17.32; Ge18 4.01 6.93 17.45; F89 1.37 4.84 19.66; H90 0.83 3.80 19.49", "the path's end": "Ge1 0.02 2.33 18.57; Ge5 2.00 5.70 17.70; Ge10 0.02 0.13 17.40; Ge13 -1.88 3.39 17.35; Ge14 1.91 3.32 17.27; Ge17 -0.04 6.95 17.32; Ge18 4.06 6.96 17.36; F89 1.33 4.95 20.13; H90 0.93 4.10 19.97"}, "run_times": ["relaxations with the learned potential PET-MAD and D3(BJ) (90 atoms): 27 s on 8 vCPUs (AMD EPYC).", "search for the step's paths with the learned potential PET-MAD and D3(BJ) (90 atoms): 378 s on 16 vCPUs (AMD EPYC).", "r²SCAN+rVV10 relaxation in our DFT code, with the learned potential PET-MAD choosing the steps, 8 runs (88 to 92 atoms): 77 to 1,279 s each on 16 vCPUs (AMD EPYC, Intel Xeon).", "r²SCAN+rVV10 single point in our DFT code, with a search for lower electronic states, 10 runs (88 to 90 atoms): 186 to 1,210 s each on 16 vCPUs (AMD EPYC, AMD EPYC 9755, Intel Xeon, Intel Xeon 6975P-C, Intel Xeon Platinum 8488C).", "r²SCAN+rVV10 search for saddles and their ends in our DFT code, with the learned potential PET-MAD choosing the steps (90 atoms): 2,479 s on 16 vCPUs (Intel Xeon).", "r²SCAN+rVV10 relaxation of a molecule in our DFT code, with the learned potential PET-MAD choosing the steps (2 atoms): 16 s on 8 vCPUs (AMD EPYC).", "r²SCAN+rVV10 single point of a molecule in our DFT code, with a search for lower electronic states, 2 runs (2 atoms): 16 to 20 s each on 8 vCPUs (AMD EPYC, Intel Xeon).", "rev-vdW-DF2 single point of a molecule in our DFT code, with a search for lower electronic states (2 atoms): 15 s on 8 vCPUs (Intel Xeon).", "RPBE single point of a molecule in our DFT code, with a search for lower electronic states (2 atoms): 7 s on 8 vCPUs (AMD EPYC 9755).", "HSE06-D3(BJ) single point of a molecule in our DFT code, with a search for lower electronic states (2 atoms): 13 s on 8 vCPUs (Intel Xeon).", "rev-vdW-DF2 single point in our DFT code, with a search for lower electronic states (90 atoms): 225 s on 16 vCPUs (Intel Xeon Platinum 8488C).", "RPBE single point in our DFT code, with a search for lower electronic states (90 atoms): 149 s on 16 vCPUs (Intel Xeon 6975P-C).", "HSE06-D3(BJ) single point in our DFT code, with a search for lower electronic states (90 atoms): 45 s on one H100.", "r²SCAN+rVV10 single point in our DFT code, with a search for lower electronic states (90 atoms): 476 s on 32 vCPUs (Intel Xeon 6975P-C).", "rev-vdW-DF2 single points on 3 structures in our DFT code, with a search for lower electronic states (90 atoms): 699 s on 16 vCPUs (Intel Xeon 6975P-C).", "RPBE single points on 3 structures in our DFT code, with a search for lower electronic states (90 atoms): 1,091 s on 16 vCPUs (Intel Xeon Platinum 8488C).", "HSE06-D3(BJ) single points on 3 structures in our DFT code, with a search for lower electronic states (90 atoms): 88 s on one H100.", "r²SCAN+rVV10 single points on 3 structures in our DFT code, with a search for lower electronic states (90 atoms): 1,288 s on 32 vCPUs (Intel Xeon 6975P-C).", "r²SCAN+rVV10 force constants by finite differences in our DFT code, 4 runs (88 to 90 atoms): 1,523 to 1,776 s each on 16 vCPUs (AMD EPYC 9755, Intel Xeon, Intel Xeon 6975P-C).", "r²SCAN+rVV10 force constants by finite differences in our DFT code (2 atoms): 37 s on 8 vCPUs (AMD EPYC 9755)."]}